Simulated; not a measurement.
{"formula": "ZnNiAlO4", "space_group": "C2/c", "property": "band gap and magnetic moments under pressure", "method": {"name": "r²SCAN+U (U = 2.4 eV on Ni), from cells of slightly less and more volume with the shape and atoms relaxed, at 0 K", "program": "dft", "known_error": "In our tests of r²SCAN on nine mostly stiff crystals without moments, the gap's dE/d ln V was on average 1.0 eV from the measured one and its dE/dP 7 meV per GPa, though a soft crystal's error per GPa can be many times that, and those tests say nothing of a magnet's slopes."}, "notes": ["The remaining notes are on the crystal's structure and ground state.", "In our tests on oxides, the gap in r²SCAN with a U missed measured ones by 0.5 eV on average, and was about as often too wide as too narrow.", "r²SCAN+U can choose the wrong magnetic order, or give one to a crystal that really has none.", "With a U, an order of the d orbitals can distort a crystal far more than it really does."], "caution": "Some of these results are doubtful; see the notes after them.", "structure": {"cell": {"a": 8.001, "b": 8.002, "c": 5.756, "beta": 133.04}, "sites": [["Zn", "4e", 0, 0.3816, 0.25], ["Ni", "4c", 0.25, 0.25, 0], ["Al", "4a", 0, 0, 0], ["O", "8f", 0.0113, 0.2339, 0.9935], ["O", "8f", 0.2181, 0.0119, 0.9595]], "relaxed_in": "r²SCAN+U (U = 2.4 eV on Ni)", "starting_structure": "a guess, made by putting other elements into a structure that a learned potential had relaxed, and scaling its cell"}, "values": {"gap_slope_with_pressure_meV_per_GPa": 1.8, "gap_slope_with_log_volume_eV": -0.35, "least_direct_gap_slope_with_log_volume_eV": -0.67, "log_moment_slope_with_log_volume": 1.04, "hydrostatic_bulk_modulus_GPa": 200}, "ground_state": {"method": "r²SCAN+U", "program": "dft", "energy_above_hull_meV_per_atom": 0, "band_gap_eV": 0.4, "magnetic_order": "antiferromagnetic", "kind_of_order_is_decided_in_this_method": false}, "notes_on_the_results": {"notes": ["With 2% less and more volume (steps of 0.02 in ln V), and the shape and atoms relaxed, in the same magnetic order, the pressure changes by +4.17 and −3.81 GPa, which is a bulk modulus of 200 GPa. Each 1% of volume changes a by 0.32%, b by 0.31% and c by 0.36%, and the angles too.", "The r²SCAN+U gap changes by +6 meV when squeezed and by −8 meV when stretched, so dE/d ln V is −0.35 eV and dE/dP is 1.8 meV per GPa.", "The least direct gap changes by +13 meV when squeezed and by −14 meV when stretched, so its dE/d ln V is −0.67 eV and its dE/dP is 3.4 meV per GPa.", "The integral of the spin density's size, which is 0.20 μB per atom, changes by −2.00% when squeezed and by +2.17% when stretched, so d ln m/d ln V is 1.04.", "A slope of under 1 eV in the volume is within the method's error, so even its sign is unsure.", "The remaining notes are on the crystal's structure and ground state.", "The crystal's relaxation began in space group Imma with 14 atoms in the primitive cell, and didn't keep that symmetry.", "Against the structure on which the magnetic orders were first compared, the lowest one's relaxation strains the crystal by up to 3.0% and shifts atoms by up to 0.07 Å."]}, "run_times": {"this_property": ["r²SCAN+U relaxation in a fixed cell, 7 runs (28 atoms, 150 k-points, spin-polarised): from 58 s (2 steps) to 1.9 min (5 steps) on 16 vCPUs (AMD EPYC), summing to 9.4 min.", "r²SCAN+U single point, 3 runs (14 atoms, 300 k-points, spin-polarised): 20 to 22 s each on 16 vCPUs (AMD EPYC), summing to 62 s.", "r²SCAN+U single point with band energies, 3 runs (14 atoms, 300 k-points, bands at 123 k-points, spin-polarised): 28 to 36 s each on 16 vCPUs (AMD EPYC), summing to 99 s.", "Together these used 3.2 vCPU-hours."]}}